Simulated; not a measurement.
{"formula": "Ni5PdCu6", "space_group": "Immm", "property": "altermagnetism and spin splitting", "method": {"name": "r²SCAN", "program": "dft", "known_error": "Its classing of a given order agreed with a second analysis for all 137 antiferromagnets in our tests, so it is as sure as the calculated order and structure."}, "caution": "The crystal's structure or ground state is in some doubt; see the notes after the results.", "structure": {"cell": {"a": 3.531, "b": 7.218, "c": 10.669}, "sites": [["Ni", "2a", 0, 0, 0], ["Ni", "4i", 0, 0, 0.3261], ["Ni", "4j", 0.5, 0, 0.1681], ["Pd", "2d", 0.5, 0, 0.5], ["Cu", "4h", 0, 0.2599, 0.5], ["Cu", "8l", 0, 0.2461, 0.1683]], "relaxed_in": "r²SCAN", "starting_structure": "a calculated one from the Alexandria database"}, "values": {"is_altermagnet": false, "largest_spin_moment_within_a_sphere_μB": 0.49}, "ground_state": {"method": "r²SCAN", "program": "dft", "energy_above_hull_meV_per_atom": 95, "magnetic_order": "antiferromagnetic", "kind_of_order_is_decided_in_this_method": false}, "notes_on_the_results": {"notes": ["In the calculated order, spins are parallel out to 3.53 Å, and opposed in all of the Ni3–Ni3 pairs at 3.59 Å and in all of the Ni2–Ni3 pairs at 3.61 Å. An element's sites are numbered as they come in the structure. The real crystal's pattern can be another.", "It isn't an altermagnet, since an inversion takes one spin's atoms to the other's, which makes the two spins' bands the same at every k-point. None of the orders that were searched is one.", "The remaining notes are on the crystal's structure and ground state.", "The magnetic order is undecided, since the lowest states are too close to rank with confidence. DFT often gives a metal weak moments that the real one lacks, so this one's may not be real."]}}